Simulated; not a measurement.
{"formula": "CrVO4", "space_group": "P2_1", "property": "electric field gradients and quadrupole couplings", "method": {"name": "r²SCAN+U (U = 1 eV on Cr and 1 eV on V)", "program": "dft", "known_error": "In our tests on 74 crystals, none a known magnet or with a U, 83 quadrupole couplings lay typically 10% from the measured ones, but small ones can be far off, and in four salts with nearly degenerate d orbitals Fe's Mössbauer splittings were mostly 1.6 to 3 times too large."}, "notes": ["The gradients are for atoms at rest. Vzz is the tensor's principal value of largest size. A coupling is the size of eQVzz/h, for the isotope's tabulated quadrupole moment Q (Stone, IAEA, INDC(NDS)-0833, 2021). A site's number counts its element's sites in the structure's order.", "The gradients are those of the magnetic state, whose order, uneven filling of the orbitals or slight distortion can give a site a gradient or an asymmetry that the structure's symmetry forbids. Where it makes a site's atoms differ, the largest is given. An NQR line leaves out the hyperfine field of that order, which would split it.", "The remaining notes are on the crystal's structure and ground state.", "In our tests on oxides, the gap in r²SCAN with a U missed measured ones by 0.5 eV on average, and was about as often too wide as too narrow.", "r²SCAN+U can choose the wrong magnetic order, or give one to a crystal that really has none."], "caution": "Some of these results are doubtful; see the notes after them.", "structure": {"cell": {"a": 5.339, "b": 4.575, "c": 5.394, "beta": 114.93}, "sites": [["Cr", "2a", 0.0006, 0, 0.25], ["V", "2a", 0.4757, 0.4477, 0.2393], ["O", "2a", 0.1694, 0.6849, 0.1179], ["O", "2a", 0.1693, 0.8158, 0.614], ["O", "2a", 0.3548, 0.1961, 0.4116], ["O", "2a", 0.357, 0.2933, 0.9186]], "relaxed_in": "r²SCAN+U (U = 1 eV on Cr and 1 eV on V)", "starting_structure": "a calculated one from the Alexandria database"}, "values": {"sites": {"Cr": {"Vzz_1e21_V_per_m2": -0.82, "asymmetry": 0.96, "isotope": "53Cr", "quadrupole_coupling_size_MHz": 2.98, "highest_NQR_line_MHz": 1.7}, "V": {"Vzz_1e21_V_per_m2": -5.05, "asymmetry": 0.7, "Vzz_axis": "towards a neighbouring O", "isotope": "51V", "quadrupole_coupling_size_MHz": 6.34, "highest_NQR_line_MHz": 1.29}, "O1": {"Vzz_1e21_V_per_m2": -5.49, "asymmetry": 0.2, "isotope": "17O", "quadrupole_coupling_size_MHz": 3.4, "highest_NQR_line_MHz": 1.01}, "O2": {"Vzz_1e21_V_per_m2": -4.64, "asymmetry": 0.68, "isotope": "17O", "quadrupole_coupling_size_MHz": 2.87, "highest_NQR_line_MHz": 0.801}, "O3": {"Vzz_1e21_V_per_m2": -4.29, "asymmetry": 0.76, "isotope": "17O", "quadrupole_coupling_size_MHz": 2.65, "highest_NQR_line_MHz": 0.73}, "O4": {"Vzz_1e21_V_per_m2": -2.98, "asymmetry": 0.75, "isotope": "17O", "quadrupole_coupling_size_MHz": 1.85, "highest_NQR_line_MHz": 0.509}}}, "ground_state": {"method": "r²SCAN+U", "program": "dft", "energy_above_hull_meV_per_atom": 37, "magnetic_order": "ferromagnetic"}, "notes_on_the_results": {"notes": ["By Löwdin's projections, V's d orbitals hold 3.14 electrons, and dxy + dx²−y² − (dxz + dyz)/2 − dz² is +0.01, with z along the axis of Vzz. These counts move charge from anions to cations, so they compare only between sites with like neighbours, and to about 0.03 electron. A positive imbalance makes Vzz more positive, but uneven p orbitals, which aren't counted, often outweigh it.", "Where the asymmetry is near 1, Vzz's sign and axis say little.", "The remaining notes are on the crystal's structure and ground state.", "The crystal's relaxation began in space group P2_1/c with 12 atoms in the primitive cell, and didn't keep that symmetry.", "The crystal lies 37 meV per atom above another structure of this formula, a measured one (COD 1537316) in space group Cmcm.", "The gap depends on the magnetic order: on the k-points of the final runs in r²SCAN+U, an order with opposed spins at +14.2 meV per Cr has a gap about 0.5 eV wider than the given order's."]}, "run_times": {"this_property": ["r²SCAN+U single point with electric field gradients (24 atoms, 160 k-points, spin-polarised): 63 s on 16 vCPUs (Intel Xeon).", "r²SCAN+U single point (24 atoms, 160 k-points, spin-polarised): 91 s on 16 vCPUs (Intel Xeon).", "Together these used 41 vCPU-minutes."]}}